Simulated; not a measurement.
{"formula": "Ge2MoO6", "space_group": "C2/c", "property": "phonon spectrum", "method": {"name": "harmonic phonons by finite displacements in r²SCAN+U", "program": "Our DFT code for the forces and phonopy 4.13 for the interpolation, with our own scripts for the force constants and sums", "known_error": "In our tests of r²SCAN, 11 of 136 crystals with a measured structure had an imaginary mode, and in 7 crystals whose lowest mode was at 20i to 73i cm⁻¹, VASP's lay within 9 cm⁻¹ of it."}, "notes": ["The force constants are from frozen waves at 6 distinct wavevectors, on a superlattice that is at least 11 Å across.", "The LO–TO splitting is from Born charges and ε∞ found by perturbation theory in our DFT code with PBEsol+U, on the crystal as relaxed in PBEsol+U, with a U of 4.38 eV on Mo, so the longitudinal modes and the highest frequency are less sure than the rest.", "The optical frequencies at Γ are without the shift of the longitudinal modes.", "The zone's boundary is listed only where a wave doubles the cell.", "The dispersion's lines are in the reciprocal axes of the conventional cell, and run from Γ up to the wave that doubles the primitive cell. A point with * is interpolated, which is least sure for the lowest branches, and can make a real mode imaginary. At ζ = 0 the longitudinal modes have their shift for that direction.", "A negative frequency is an imaginary one.", "Wavevectors q are in the reciprocal axes of the conventional cell.", "The remaining notes are on the crystal's structure and ground state.", "The gap in r²SCAN+U may be too narrow, but a U on Mo or W can also open a gap in a crystal that is really a metal.", "r²SCAN+U can choose the wrong magnetic order, or give one to a crystal that really has none."], "caution": "Some of these results are doubtful; see the notes after them.", "structure": {"cell": {"a": 9.91, "b": 9.035, "c": 5.649, "beta": 109.71}, "sites": [["Ge", "8f", 0.1961, 0.0879, 0.2373], ["Mo", "4e", 0, 0.4077, 0.25], ["O", "8f", 0.1138, 0.4272, 0.6428], ["O", "8f", 0.1308, 0.0087, 0.4571], ["O", "8f", 0.1357, 0.2683, 0.1957]], "relaxed_in": "r²SCAN+U (U = 2.7 eV on Mo)", "starting_structure": "a calculated one from the Alexandria database"}, "values": {"has_imaginary_modes": true, "most_imaginary_frequency_cm-1": -58, "most_imaginary_at": "q = (1, 0, 0)", "highest_frequency_cm-1": 1001, "optical_frequencies_at_gamma_cm-1": [57, 70, 75, 109, 124, 140, 145, 146, 173, 175, 176, 180, 193, 204, 217, 219, 227, 227, 245, 249, 282, 308, 309, 340, 342, 378, 381, 402, 413, 427, 432, 459, 472, 480, 483, 515, 524, 526, 529, 685, 694, 703, 729, 807, 857, 858, 888, 897, 917, 983, 985], "highest_longitudinal_frequency_at_gamma_cm-1": 1001, "frequencies_at_zone_boundary_cm-1": {"q = (1, 0, 0)": [-58, 48, 79, 88, 89, 93, 120, 127, 141, 168, 182, 184, 193, 193, 200, 202, 217, 222, 230, 240, 251, 264, 276, 280, 290, 298, 324, 344, 351, 358, 372, 403, 411, 468, 471, 471, 486, 496, 520, 520, 539, 561, 700, 704, 714, 796, 809, 860, 877, 888, 897, 974, 984, 993], "q = (1/2, 1/2, 0)": [26, 54, 64, 75, 85, 87, 93, 129, 130, 150, 162, 166, 169, 185, 204, 205, 214, 222, 229, 233, 249, 256, 256, 287, 289, 310, 330, 349, 360, 364, 409, 412, 423, 442, 472, 474, 478, 500, 518, 520, 524, 561, 692, 704, 736, 739, 808, 862, 888, 897, 912, 952, 987, 989], "q = (1/2, 1/2, 1/2)": [39, 59, 75, 100, 106, 127, 138, 148, 160, 164, 172, 178, 180, 184, 190, 195, 207, 212, 222, 224, 239, 256, 259, 277, 294, 307, 341, 347, 362, 380, 392, 414, 417, 433, 476, 478, 486, 488, 511, 524, 534, 552, 690, 701, 720, 735, 820, 821, 879, 886, 965, 967, 978, 982], "q = (0, 0, 1/2)": [68, 68, 80, 80, 111, 111, 131, 131, 144, 144, 155, 155, 184, 184, 196, 196, 215, 215, 218, 218, 235, 235, 260, 260, 308, 308, 356, 356, 370, 370, 406, 406, 422, 422, 475, 475, 490, 490, 520, 520, 539, 539, 692, 692, 717, 717, 819, 819, 878, 878, 963, 963, 981, 981], "q = (1, 0, 1/2)": [70, 70, 94, 94, 132, 132, 145, 145, 154, 154, 171, 171, 192, 192, 206, 206, 218, 218, 223, 223, 254, 254, 286, 286, 296, 296, 339, 339, 365, 365, 383, 383, 433, 433, 474, 474, 482, 482, 528, 528, 539, 539, 703, 703, 735, 735, 822, 822, 887, 887, 972, 972, 976, 976]}, "dispersion_cm-1": {"(ζ, 0, 0)": {"ζ = 0": [0, 0, 0, 57, 70, 75, 109, 124, 140, 145, 154, 173, 176, 180, 189, 204, 216, 217, 227, 227, 228, 245, 249, 282, 308, 309, 342, 343, 378, 381, 402, 413, 432, 432, 472, 480, 483, 498, 515, 524, 526, 529, 694, 703, 729, 779, 807, 858, 888, 897, 902, 917, 983, 985], "ζ = 1/2*": [-33, 54, 57, 69, 74, 92, 113, 134, 134, 150, 161, 165, 187, 190, 194, 207, 221, 224, 224, 236, 238, 252, 253, 285, 295, 306, 330, 358, 360, 366, 399, 404, 418, 453, 471, 475, 481, 502, 516, 522, 531, 544, 695, 705, 722, 786, 806, 862, 884, 888, 897, 951, 983, 990], "ζ = 1": [-58, 48, 79, 88, 89, 93, 120, 127, 141, 168, 182, 184, 193, 193, 200, 202, 217, 222, 230, 240, 251, 264, 276, 280, 290, 298, 324, 344, 351, 358, 372, 403, 411, 468, 471, 471, 486, 496, 520, 520, 539, 561, 700, 704, 714, 796, 809, 860, 877, 888, 897, 974, 984, 993]}, "(0, ζ, 0)": {"ζ = 0": [0, 0, 0, 57, 70, 75, 109, 135, 140, 145, 146, 174, 175, 176, 180, 193, 204, 217, 219, 227, 231, 245, 249, 282, 308, 328, 340, 342, 378, 390, 413, 423, 427, 432, 459, 472, 480, 483, 516, 524, 526, 586, 685, 703, 705, 729, 807, 857, 888, 897, 917, 962, 985, 1001], "ζ = 1/2*": [-29, 46, 74, 74, 84, 95, 105, 121, 138, 158, 163, 165, 183, 184, 192, 202, 212, 223, 227, 234, 241, 246, 263, 285, 296, 310, 330, 348, 363, 375, 397, 406, 416, 451, 472, 476, 483, 490, 517, 522, 531, 577, 695, 703, 706, 752, 810, 865, 888, 895, 898, 965, 985, 998], "ζ = 1": [-58, 48, 79, 88, 89, 93, 120, 127, 141, 168, 182, 184, 193, 193, 200, 202, 217, 222, 230, 240, 251, 264, 276, 280, 290, 298, 324, 344, 351, 358, 372, 403, 411, 468, 471, 471, 486, 496, 520, 520, 539, 561, 700, 704, 714, 796, 809, 860, 877, 888, 897, 974, 984, 993]}, "(0, 0, ζ)": {"ζ = 0": [0, 0, 0, 57, 70, 75, 109, 124, 140, 145, 146, 173, 176, 180, 181, 194, 204, 217, 227, 227, 235, 245, 249, 282, 308, 309, 342, 349, 378, 381, 402, 413, 432, 435, 460, 480, 483, 515, 524, 526, 529, 539, 694, 694, 703, 729, 807, 857, 858, 897, 917, 958, 983, 985], "ζ = 1/4*": [32, 49, 75, 84, 89, 100, 122, 125, 133, 150, 156, 164, 168, 176, 186, 199, 210, 210, 224, 226, 232, 236, 260, 273, 306, 311, 344, 359, 368, 378, 403, 409, 427, 432, 461, 480, 484, 504, 521, 523, 537, 539, 693, 693, 707, 726, 810, 837, 863, 900, 926, 970, 981, 984], "ζ = 1/2": [68, 68, 80, 80, 111, 111, 131, 131, 144, 144, 155, 155, 184, 184, 196, 196, 215, 215, 218, 218, 235, 235, 260, 260, 308, 308, 356, 356, 370, 370, 406, 406, 422, 422, 475, 475, 490, 490, 520, 520, 539, 539, 692, 692, 717, 717, 819, 819, 878, 878, 963, 963, 981, 981]}}, "density_of_states": {"bin_width_cm-1": 50, "percent_of_modes": [2, 7, 8, 11, 12, 6, 5, 6, 6, 7, 7, 1, 0, 2, 5, 1, 3, 4, 2, 6], "percent_imaginary": 0.2}, "mean_frequency_cm-1": null, "zero_point_energy_meV_per_atom": null, "vibrational_entropy_J_per_K_mol_atoms": null, "isochoric_heat_capacity_J_per_K_mol_atoms": null}, "ground_state": {"method": "r²SCAN+U", "program": "our DFT code", "energy_above_hull_meV_per_atom": 109, "magnetic_order": "ferromagnetic"}, "notes_on_the_results": {"notes": ["There are imaginary modes at 1 of the 6 wavevectors that were calculated. The lowest calculated mode is 58i cm⁻¹ at the zone-boundary point q = (1, 0, 0). It has 86% of its kinetic energy on O. O moves furthest. So the crystal would distort at 0 K, unless zero-point motion prevents it. Heat can make such a structure stable, which harmonic phonons can't show.", "The sums over the modes don't count as values, since they need every mode to be real. With every imaginary mode, which is 0.2% of all, taken as a real one of the same size, the sums over the zone give a mean frequency of 406 cm⁻¹, a zero-point energy of 75.5 meV per atom, and at 298 K an entropy of 19.2 and a heat capacity of 17.9 J/(K·mol of atoms). The lowest gap in the spectrum runs from 586 to 685 cm⁻¹.", "The forces are those of its calculated ferromagnetic order at 0 K.", "The remaining notes are on the crystal's structure and ground state.", "A U works against bonds between atoms of Mo or W, and favours moments in their place: in our tests with r²SCAN, it removed the pairs of MoO₂'s measured structure, and took the real La₂Mo₂O₇ from 9 to 67 meV per atom above the hull. Here such atoms have moments and lie near enough to bond, so those moments, the structure and any gap may be false, and the crystal may seem more stable than it is."]}, "run_times": {"this_property": ["Our DFT code, r²SCAN+U single point, 125 runs (spin-polarised): from 16 s (18 atoms, 96 k-points) to 2.0 min (36 atoms, 48 k-points) on 16 vCPUs, summing to 2.2 h.", "Our DFT code, PBEsol+U single point, 5 runs (18 atoms, spin-polarised): from 6 s (24 k-points, light settings) to 83 s (168 k-points) on 4 vCPUs, summing to 2.0 min.", "Our DFT code, PBEsol+U search for the lowest filling of the orbitals, 2 runs (18 atoms, 12 k-points, spin-polarised, light settings): 5 to 36 s each on 4 vCPUs.", "Our DFT code, PBEsol+U relaxation (18 atoms, 36 k-points, spin-polarised, 9 steps): 27 s on 4 vCPUs (AMD EPYC 9R45).", "Our DFT code, PBEsol+U single point with band energies, 2 runs (18 atoms, 168 k-points, spin-polarised): 1.9 min (bands at 97 k-points) and 2.7 min (bands at 37 k-points) on 4 vCPUs.", "Our DFT code, PBEsol+U DFPT permittivity and Born charges with their ground state (18 atoms, 96 k-points, 96-point k-mesh for the field's response in a reduced basis, spin-polarised): 2.1 min on one H100 GPU.", "phonopy, phonon spectrum and thermal properties from given force constants (18 atoms): 5 s on 4 vCPUs (AMD EPYC).", "phonopy, phonon density of states from given force constants (18 atoms): 3 s on 4 vCPUs (AMD EPYC).", "phonopy, phonon dispersion from given force constants (18 atoms): 2 s on 4 vCPUs (AMD EPYC).", "Together these used 35 vCPU-hours and 2.1 min of an H100."]}}